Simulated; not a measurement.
{"formula": "Tl2YInI6", "space_group": "R3", "property": "orbital make-up of the electronic states", "method": {"name": "r²SCAN+rVV10, with Löwdin's projections of the states", "program": "our DFT code", "known_error": "In our tests on 61 crystals, our DFT code and VASP agreed within 0.05 eV on a centre and 1 point on a share nine times in ten, but another choice of orbitals often changes a share by 10 to 60% of itself, and typically moves a centre by 0.1 eV, or by 0.3 for an early metal's d and 0.7 for a metal's p."}, "notes": ["Our DFT code projects the states on free atoms' orbitals, made orthogonal by Löwdin's method, and our own script averages over energy, so counts and shares are approximate.", "A shell's centre is the mean energy of the middle 80% of its filled states, over all its element's atoms, and its marks are the means around their 10% and 90% points. Its count includes its share of the bonds, so a formally empty shell has one too.", "Energies are from the valence-band top, and states are counted down to −17 eV. A shell may have gaps between its marks, so its centre is a mean and needn't be a level. Weight in a distant band can pull a mark far out, and the centre too.", "The shares of the highest filled and the lowest empty state are means over any states that are degenerate with them. Those within 0.3 eV can differ, since a flatter band nearby can outweigh that state.", "The rest of the states lies in shells that aren't named, such as most elements' outer s, or in no orbital, as between the atoms. Most metals' empty p shells aren't projected on, so their neighbours' counts and shares take in part of that weight.", "The d shell of Y is wide enough to take in part of the neighbours' states, so its weight in the filled states can be too high.", "These states are calculated without spin–orbit coupling, which would split I 5p, In 5p and Tl 6p.", "The remaining notes are on the crystal's structure and ground state.", "The gap of a halide in r²SCAN+rVV10 is typically 25 to 35% too narrow, by our tests.", "With spin–orbit coupling a gap in r²SCAN+rVV10 is usually too narrow, so it needn't be nearer the real one than the gap without."], "values": {"filled_shells": {"Tl 6s": {"electrons_per_atom": 2.0, "centre_eV": -4.48, "lower_mark_eV": -5.3, "upper_mark_eV": -1.0}, "Tl 6p": {"electrons_per_atom": 0.9, "centre_eV": null, "lower_mark_eV": null, "upper_mark_eV": -1.5}, "Y 4d": {"electrons_per_atom": 1.8, "centre_eV": null, "lower_mark_eV": null, "upper_mark_eV": -1.2}, "In 5s": {"electrons_per_atom": 1.9, "centre_eV": -2.71, "lower_mark_eV": -4.6, "upper_mark_eV": -0.2}, "In 5p": {"electrons_per_atom": 1.0, "centre_eV": null, "lower_mark_eV": null, "upper_mark_eV": -1.6}, "I 5p": {"electrons_per_atom": 5.3, "centre_eV": -2.05, "lower_mark_eV": -3.5, "upper_mark_eV": -1.0}}, "shares_within_0.3_eV_of_the_valence_band_top_percent": {"I 5p": 57, "In 5s": 35, "Y 4d": 3, "Tl 6s": 2, "Tl 6p": 1, "the rest": 3}, "shares_within_0.3_eV_of_the_conduction_band_bottom_percent": {"Y 4d": 62, "Tl 6p": 13, "In 5p": 13, "I 5p": 6, "the rest": 6}, "shares_of_the_highest_filled_state_percent": {"I 5p": 58, "In 5s": 35, "Tl 6s": 3, "Tl 6p": 1, "the rest": 2}, "shares_of_the_lowest_empty_state_percent": {"Y 4d": 62, "In 5p": 19, "Tl 6p": 10, "I 5p": 2, "the rest": 6}}, "structure": {"cell": {"a": 8.587, "c": 20.855}, "sites": [["Tl", "3a", 0, 0, 0], ["Tl", "3a", 0, 0, 0.4792], ["Y", "3a", 0, 0, 0.6905], ["In", "3a", 0, 0, 0.201], ["I", "9b", 0.02, 0.4011, 0.4373], ["I", "9b", 0.0585, 0.6805, 0.2691]], "relaxed_in": "r²SCAN+rVV10", "starting_structure": "a calculated one from the Alexandria database"}, "ground_state": {"method": "r²SCAN+rVV10", "program": "our DFT code", "energy_above_hull_meV_per_atom": 60, "magnetic_order": "none"}, "notes_on_the_results": {"notes": ["Part of Tl 6p lies far down, among the s bands, which pull its lower mark down to −12.3 eV, and can pull its centre too, which comes out at −3.78 eV, so neither is given as a value.", "Part of Y 4d lies far down, among the s bands, which pull its lower mark down to −10.5 eV, and can pull its centre too, which comes out at −3.04 eV, so neither is given as a value.", "Part of In 5p lies far down, among the s bands, which pull its lower mark down to −12.3 eV, and can pull its centre too, which comes out at −4.19 eV, so neither is given as a value."]}, "run_times": {"this_property": ["Our DFT code, r²SCAN+rVV10 single point with density of states (10 atoms, 4×4×4 k-mesh, 8×8×8 k-mesh for the density of states): 70 s on 16 vCPUs (Intel Xeon)."]}}